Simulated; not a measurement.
{"reaction": "HfCl3(NCO) → HfCl3 + NCO", "what": "Loss of NCO from trichloro(isocyanato)hafnium as a radical, in the gas", "ligands": {"NCO": "isocyanato"}, "about": "Each species is calculated as one uncharged molecule in vacuum, in its lowest form found, whatever its form in a real solid, liquid or vapour. Molecules are chosen to fill series, and some have never been made.", "series": ["Loss of NCO from MCl3(NCO) as a radical, in the gas", "Loss of X from HfCl3X as a radical, in the gas", "Loss of NCO from Hf(NCO)Z3 as a radical, in the gas"], "method": {"program": "The DFT code, in Gaussian basis sets, with all electrons and scalar relativity (X2C).", "structures": "Shapes, conformers and spins were searched with the learned potential OrbMol-v2. The lowest few of each spin were then relaxed in PBE0-D3(BJ), which also gave the harmonic vibrations. That used x2c-TZVPPall on C and H, and the energies' basis on other atoms.", "energies": "Single points on those structures, each with a search for lower electronic states, in x2c-TZVPPall (quadruple zeta from K on) with added diffuse functions, and with no counterpoise correction. Open shells are unrestricted, and so is a singlet where that lowers it. Each species has the spin that is lowest in ωB97M-V, which is the main method. ωB97M(2) is a double hybrid. Its second-order term can fail badly for a partly filled d shell, above all in the first row.", "CCSD(T)": "On restricted Hartree–Fock orbitals, in x2c-TZVPPall, plus MP2's change on going to x2c-QZVPPall with added diffuse functions. Hf to Hg instead have cc-pwCVTZ-PP and cc-pwCVQZ-PP, with core potentials. The valence is correlated, with any shells just under it, and the rest is frozen. It isn't extrapolated to a complete basis.", "thermal_terms": "An ideal gas at 1 bar, of rigid rotors with PBE0-D3(BJ)'s unscaled harmonic vibrations. The entropy of modes under about 100 cm⁻¹ is damped by Grimme's formula. Only one conformer counts, so entropies and free energies of floppy molecules are rough. All the methods share these terms, and the spin–orbit shift.", "charges_and_bond_orders": "Intrinsic charges and spin populations come from the DFT code's own form of intrinsic atomic orbitals, and bond orders are Wiberg–Mayer indices in similar orbitals.", "spin_orbit_coupling": "Its shift is that of self-consistent two-component PBE0, in a triple-zeta basis with spin–orbit core potentials on heavy atoms. A light degenerate radical has its first-order lowering instead, and a free F, Cl or Br atom has its hydride's shift plus that lowering (an atom's from the DFT code's built-in PBE atom)."}, "check_against_measurements": "This reaction counts as unchecked, as the check had too few cases like it. On 30 measured transition metals' bond enthalpies (nearly all to F, Cl or methyl, and none of them to Zr or Hf), ωB97M-V is off by a mean of 18 kJ/mol (4.8%), and passes the marks that were set beforehand.", "check_of_the_search": "Of 139 random reactions that were searched again, with 2.5 times the effort and other random starts, 0 of 263 species and 2 of 32 saddles came out over 4 kJ/mol lower. The largest fall in a barrier was 41 kJ/mol (13%). The reaction enthalpies moved by a mean of 0.1 kJ/mol (0.04%). That leaves out 1 whose repeat hadn't ended.", "products_less_reactants": {"enthalpy_at_298_K_kJ_per_mol": {"ωB97M-V": 514.8, "PBE0-D3(BJ)": 513.5, "r²SCAN-D4": 510.0, "ωB97M(2)": 522.0, "CCSD(T)": 519.6}, "agreement": "The 5 values agree on its sign. They span 12 kJ/mol, or 2% of ωB97M-V's.", "its_parts_kJ_per_mol": {"ωB97M-V electronic energy": 524.1, "spin–orbit shift": -1.1, "PBE0-D3(BJ) zero-point energy": -9.4, "heating to 298 K": 1.2}, "PBE0-D3(BJ)_entropy_at_298_K_J_per_mol_K": 165, "ωB97M-V_Gibbs_energy_at_1_bar_kJ_per_mol": {"298 K": 466, "500 K": 431, "700 K": 397}, "D3(BJ)_dispersion's_part_of_PBE0's_value_kJ_per_mol": 8.2}, "the_broken_bond_in_PBE0-D3(BJ)": {"ligand": "NCO", "distances_Å": {"Hf–N": 1.988}, "bond_order": 0.92, "relaxed_force_constant_N_per_m": 354, "ligand's_intrinsic_charge_e": -0.36, "ligand's_Bader_charge_e": -0.64, "electronic_energy_to_part_the_unrelaxed_fragments_kJ_per_mol": 548, "their_relaxation_afterwards_kJ_per_mol": {"the rest": -25, "the ligand": -2}}, "ceilings_on_the_rate": {"method": "A rough ceiling, as no path was searched: the equilibrium constant, times the rate at which the two products would rejoin if every collision of hard spheres 5 Å across did so, and at most kT/h. A barrier to rejoining, a change of spin or the need to line up makes the real rate lower, perhaps by powers of ten. It's the forward rate alone, in the high-pressure limit, so a small molecule at a reactor's pressure can be far slower, and a surface far faster. The rates aren't checked against measurements, and an error of 10 kJ/mol changes one 8-fold at 300 °C. The methods share their entropies, whose error can be tenfold too, and isn't in the spread.", "200 °C": {"log10_of_the_rate_per_s": {"ωB97M-V": -38.3, "PBE0-D3(BJ)": -38.2, "r²SCAN-D4": -37.8, "ωB97M(2)": -39.1, "CCSD(T)": -38.8}, "spread_across_methods_in_powers_of_ten": 1.3, "in_ωB97M-V": {"set_by": "the products' parting", "ΔH_kJ_per_mol": 513, "log10_of_the_prefactor_of_exp(−ΔH/RT)_per_s": 18.4}}, "300 °C": {"log10_of_the_rate_per_s": {"ωB97M-V": -28.4, "PBE0-D3(BJ)": -28.3, "r²SCAN-D4": -28.0, "ωB97M(2)": -29.1, "CCSD(T)": -28.9}, "spread_across_methods_in_powers_of_ten": 1.1, "in_ωB97M-V": {"set_by": "the products' parting", "ΔH_kJ_per_mol": 512, "log10_of_the_prefactor_of_exp(−ΔH/RT)_per_s": 18.3}}, "400 °C": {"log10_of_the_rate_per_s": {"ωB97M-V": -21.5, "PBE0-D3(BJ)": -21.4, "r²SCAN-D4": -21.1, "ωB97M(2)": -22.0, "CCSD(T)": -21.8}, "spread_across_methods_in_powers_of_ten": 0.9, "in_ωB97M-V": {"set_by": "the products' parting", "ΔH_kJ_per_mol": 512, "log10_of_the_prefactor_of_exp(−ΔH/RT)_per_s": 18.2}}}, "species": [{"species": "HfCl3(NCO)", "name": "trichloro(isocyanato)hafnium", "formula": "CCl3HfNO", "spin": "singlet", "starts_relaxed": {"by the learned potential": 24, "by DFT, until clearly higher": 3}, "in_PBE0-D3(BJ)": {"bonds_to_the_centre": [{"ligand": "Cl", "count": 3, "distances_Å": {"Hf–Cl": 2.308}, "bond_order": 1.06, "relaxed_force_constant_N_per_m": 258, "ligand's_intrinsic_charge_e": -0.32}, {"ligand": "NCO", "count": 1, "distances_Å": {"Hf–N": 1.988}, "bond_order": 0.92, "relaxed_force_constant_N_per_m": 354, "ligand's_intrinsic_charge_e": -0.36}], "angles_degrees": {"Cl–Hf–Cl": [110], "Cl–Hf–N": [109]}, "centre's_charge_e": {"intrinsic": 1.32, "Bader": 2.48}, "dipole_moment_D": 0.25, "highest_filled_level_eV": -9.38, "orbital_gap_eV": 7.26, "zero_point_energy_kJ_per_mol": 44.4, "entropy_at_298_K_J_per_mol_K": 414, "strongest_harmonic_infrared_bands_[cm⁻¹,km/mol]": [[395, 174], [406, 112], [652, 51], [1478, 121], [2357, 2160]], "atoms_Å": "Hf 0.000 0.000 0.000; Cl 0.093 -1.265 -1.929; Cl 0.379 2.223 -0.492; Cl -2.062 -0.246 1.009; O 3.087 -1.366 2.748; C 2.264 -1.005 2.014; N 1.409 -0.631 1.252"}}, {"species": "HfCl3", "name": "hafnium trichloride", "formula": "Cl3Hf", "spin": "doublet", "⟨S²⟩_in_ωB97M-V": 0.751, "starts_relaxed": {"by the learned potential": 16, "by DFT, until clearly higher": 5}, "in_PBE0-D3(BJ)": {"bonds_to_the_centre": [{"ligand": "Cl", "count": 3, "distances_Å": {"Hf–Cl": 2.307}, "bond_order": 1.06, "relaxed_force_constant_N_per_m": 251, "ligand's_intrinsic_charge_e": -0.33}], "angles_degrees": {"Cl–Hf–Cl": [120]}, "centre's_charge_e": {"intrinsic": 1.0, "Bader": 1.93}, "centre's_intrinsic_spin_population": 1.05, "dipole_moment_D": 0.0, "highest_filled_level_eV": -6.13, "orbital_gap_eV": 3.63, "zero_point_energy_kJ_per_mol": 8.3, "entropy_at_298_K_J_per_mol_K": 347, "strongest_harmonic_infrared_bands_[cm⁻¹,km/mol]": [[393, 173]], "atoms_Å": "Hf 0.000 0.000 0.000; Cl 0.525 -2.243 0.124; Cl -2.089 0.659 -0.722; Cl 1.567 1.585 0.594"}}, {"species": "NCO", "name": "the neutral radical of the isocyanato ligand", "formula": "CNO", "smiles": "[N]=C=O", "spin": "doublet", "⟨S²⟩_in_ωB97M-V": 0.764}], "run_times": ["search over shapes, conformers and spins, with the learned potential OrbMol-v2, 3 runs (3 to 7 atoms): 10 to 32 s each on 4 vCPUs (AMD EPYC).", "PBE0-D3(BJ) relaxations and vibrations, in the DFT code (7 atoms): 565 s on 8 vCPUs (AMD EPYC).", "single points in four functionals, with PBE0's charges and bond orders, in the DFT code (7 atoms): 75 s on 8 vCPUs (AMD EPYC).", "PBE0-D3(BJ) relaxations and vibrations, in the DFT code, 2 runs (3 to 4 atoms): 67 to 500 s each on 4 vCPUs (AMD EPYC, Intel Xeon).", "single points in four functionals, with PBE0's charges and bond orders, in the DFT code, 2 runs (3 to 4 atoms): 20 to 69 s each on 4 vCPUs (AMD EPYC).", "PBE0 single points without and with spin–orbit coupling, in the DFT code, 3 runs (3 to 7 atoms): 14 to 28 s each on 4 vCPUs (AMD EPYC).", "CCSD(T) in a triple-zeta basis, and MP2 in a quadruple-zeta one, in the DFT code (7 atoms): 92 s on 16 vCPUs (AMD EPYC).", "CCSD(T) in a triple-zeta basis, and MP2 in a quadruple-zeta one, in the DFT code (4 atoms): 118 s on 8 vCPUs (AMD EPYC).", "CCSD(T) in a triple-zeta basis, and MP2 in a quadruple-zeta one, in the DFT code (3 atoms): 20 s on 4 vCPUs (AMD EPYC).", "PBE0-D3(BJ) single points of the two unrelaxed fragments, in the DFT code (4 atoms): 15 s on 4 vCPUs (AMD EPYC)."]}